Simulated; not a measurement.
{"formula": "Sr3Al2Sb4", "space_group": "C2/m", "property": "band gap", "method": {"name": "HSE06, without phonons or spin–orbit coupling, but for the values that name the coupling", "program": "dft", "known_error": "In our tests HSE06 closed several narrow gaps, of up to 0.3 eV, and an optical one of 0.75 eV. A zero can also be false where the real crystal has a lower symmetry."}, "caution": "The crystal's structure or ground state is in some doubt; see the notes after the results.", "values": {"band_gap_eV": 0.0, "band_gap_with_spin_orbit_eV": 0.0}, "structure": {"cell": {"a": 14.994, "b": 4.456, "c": 10.414, "beta": 125.09}, "sites": [["Sr", "2a", 0, 0, 0], ["Sr", "4i", 0.378, 0, 0.2632], ["Al", "4i", 0.3142, 0, 0.6544], ["Sb", "4i", 0.0992, 0, 0.4017], ["Sb", "4i", 0.3136, 0, 0.9035]], "relaxed_in": "r²SCAN+rVV10", "starting_structure": "a calculated one from the Alexandria database"}, "ground_state": {"method": "r²SCAN+rVV10", "program": "dft", "energy_above_hull_meV_per_atom": 61, "band_gap_eV": 0.0, "band_gap_with_spin_orbit_eV": 0.0, "magnetic_order": "none"}, "notes_on_the_results": {"notes": ["The bands touch, cross or nearly do, so any gap is under 0.05 eV.", "The band edges aren't followed once the gap has closed, so how far the bands overlap or have crossed is unknown.", "When HSE06 is made self-consistent with spin–orbit coupling, any gap is still under 0.05 eV.", "The remaining notes are on the crystal's structure and ground state.", "The crystal lies 61 meV per atom above another structure of this formula, one built by analogy with a form of Sr₃Al₂As₄, in space group C2/c.", "The ground state's bands, in r²SCAN+rVV10, touch or overlap only slightly, and that functional can close a real gap."]}, "run_times": {"this_property": ["HSE06 single point with band energies (9 atoms, 72 k-points, bands at 4 k-points): 16 s on 16 vCPUs (AMD EPYC).", "HSE06+SOC single point with band energies (9 atoms, 72 k-points, bands at 2 k-points): 3.2 min on 32 vCPUs (Intel Xeon).", "Together these used 1.8 vCPU-hours."]}}